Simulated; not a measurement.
{"what": "The least recoil energy that knocks Cu off a surface, as in sputtering and in the ion step of plasma atomic layer etching", "surface": "bare Cu(111), then modified (added O: 3 in the cell, or 4.6 per nm²)", "kick": "It's given to the Cu atom, along the outward normal.", "series": "Other records change the material, its ending, the modifier, its coverage, the kicked atoms or the angle.", "method": "Born–Oppenheimer molecular dynamics in plane-wave PAW DFT, with r²SCAN in VASP, a cutoff of 400 eV and no dipole correction. It has a shifted 2×2 mesh, Gaussian smearing of 0.2 eV, whose free energy it follows, and the PAW files Cu and O.", "search": "The kicked atoms are given one common velocity, and the rest start still, at 0 K. Velocity Verlet moves them on VASP's forces, with no thermostat and a time step that keeps each move under about 0.1 Å. As bonds stretch, the electrons are solved again from spin-polarised starts, and a lower state is taken. A trial near the threshold then goes back to about where that state became the lower. The energy that it still gains is added to the outward motion of the kicked atoms and their ligands. A trial ends once the leading atom has turned back, or has come clear, with whatever it carries, by 2.5 Å more than the covalent radii's sum and at least 4 Å, or by 0.8 Å less once it's over the whole slab and pulled by under 0.2 eV/Å. One that does neither in 1.6 ps or 700 steps, or that nears the slab's next image, counts as not leaving. One that is clear counts as leaving if it has energy to spare. That is its kinetic energy along the normal, less the binding that remains and the numerical drift of the total energy, of which a hot molecule, or one with atoms that weren't kicked, is charged only its rise's share. The binding comes from the slab and the fragment calculated apart, each neutral and as it stands. Kicks are tried until one that takes it off and one that doesn't lie within 6%. That assumes that a stronger kick never does less, which can fail where the atom runs into others or can take them with it. Where that seemed likely, a weaker kick was tried too.", "limits": "This is one site and one direction, and counts only the first flight. What leaves is taken to be neutral, and the electrons stay in their lowest state that was found. Their total spin is free to change, which a real flight may be too quick for, and would then cost more. There are no vibrations, which would spread the threshold, and no spin–orbit coupling, which would lower it for a heavy open-shell atom. It isn't the ion energy at which sputtering begins, since an ion passes on only part of its energy, and that has to be turned outwards.", "check_against_measurements": "Three thresholds in r²SCAN were checked against electron-beam damage. A threshold's largest part is the energy to free an atom, which was checked by 24 elements' cohesive energies, without zero-point or spin–orbit terms. In r²SCAN those are a mean of 0.36 eV (6%) off, and the differences between elements 0.51 eV (25%), of which 94% have the right sign. The three thresholds meet the marks that were set beforehand, but those differences miss theirs, of 20%, so a comparison between elemental solids is rough. Cu's own cohesive energy is 3.86 eV, 10.7% over the measured one (Kittel, 2005). Its bonds to other elements weren't checked.", "slab": "Cu₆₀O₃, over 66 Å². The slab was cut from the bulk crystal, with 5 atomic layers. The lowest 2 are held at the bulk's places. The modified layer is the lowest, in r²SCAN+rVV10 in our DFT code, of those that learned potentials proposed after 7,293 trial structures. A plasma leaves a layer that is less ordered, and often thicker. Its lattice is r²SCAN+rVV10's, from our DFT code. Its free atoms were relaxed in r²SCAN in VASP, to a largest force of 0.02 eV/Å.", "threshold_in_r²SCAN": {"eV": 6.79, "between_eV": [6.623, 6.947], "found": "as the middle of those two kicks, to within 2.4%", "the_Cu_leaves_just_above_it_as": "Cu", "ratio_to_the_frozen_removal_energy": 1.31}, "the_kicked_atoms": {"about": "In r²SCAN, before the kick. Bonds are judged by distance, up to 1.25 times the covalent radii's sum, but none is counted between a compound's cations, and only one for an H on a non-metal. Bader's charges scatter by about 0.1 e between like atoms.", "kicked_mass_Da": 63.5, "depth_of_the_Cu_under_the_highest_atom_Å": 1.1, "bonds_to_the_rest_Å": {"Cu–Cu": [2.43, 2.43, 2.47, 2.52, 2.53, 2.6, 2.6, 2.61, 2.61], "Cu–O": [1.86]}, "in_the_way": "Going straight, a kicked Cu would pass 1.51 Å from O 61. They're 1.86 Å apart at rest, and their covalent radii sum to 1.98. So it probably has to squeeze past, and the threshold may not be a measure of its bonds alone.", "Bader_charges_e": {"the_kicked_Cu": 0.27, "mean_of_the_atoms_that_hold_it": {"Cu": 0.14, "O": -0.94}}}, "frozen_removal_energy": {"about": "The energy to take the kicked atoms far away with every atom frozen, theirs and the slab's, as single points on the r²SCAN structure. The slab and the free atoms are each neutral, and each the lowest that a few starting spins led to. The other methods start from r²SCAN's electronic states, and only rVV10 has long-range dispersion. Nothing relaxes, so it's more than a desorption energy.", "eV": {"r²SCAN": 5.19, "r²SCAN+rVV10": 5.46, "PBEsol": 5.41, "RPBE": 3.81}, "the_methods": "agree that it costs energy", "spread_eV": 1.66, "spread_%_of_r²SCAN's": 31.9, "moments_in_r²SCAN_μB": {"free Cu": 1, "the slab that is left": 0.0}}, "trials_in_r²SCAN": [{"kick_eV": 6.623, "outcome": "the Cu turned back", "after_fs": 172, "steps_calculated": 64, "highest_rise_Å": 3.87, "drift_of_the_total_energy_%_of_the_kick": -0.1}, {"kick_eV": 6.947, "outcome": "Cu leaves", "after_fs": 167, "steps_calculated": 81, "highest_rise_Å": 4.4, "kinetic_energy_along_the_normal_eV": 0.34, "binding_that_remains_eV": 0.12, "spare_eV": 0.22, "gained_by_changes_of_spin_state_eV": 0.04, "drift_of_the_total_energy_%_of_the_kick": 0.0}, {"kick_eV": 7.079, "outcome": "Cu leaves", "after_fs": 154, "steps_calculated": 59, "highest_rise_Å": 4.44, "kinetic_energy_along_the_normal_eV": 0.68, "binding_that_remains_eV": 0.11, "spare_eV": 0.54, "gained_by_changes_of_spin_state_eV": 0.01, "drift_of_the_total_energy_%_of_the_kick": 0.4}, {"kick_eV": 7.566, "outcome": "Cu leaves", "after_fs": 139, "steps_calculated": 57, "highest_rise_Å": 4.55, "kinetic_energy_along_the_normal_eV": 1.52, "binding_that_remains_eV": 0.11, "spare_eV": 1.41, "gained_by_changes_of_spin_state_eV": 0.04, "drift_of_the_total_energy_%_of_the_kick": 0.0}], "the_slowest_flight_that_left": {"about": "In r²SCAN, after the kick of 6.947 eV. The rise, the kinetic energy and the pull are along the normal, for the centre of mass of the kicked atoms with any ligands that hung on them, less any that have broken away. Their moment is that within the PAW spheres, which hold only part of it.", "columns": ["fs", "rise_Å", "kinetic_energy_eV", "the_cell's_potential_energy_eV", "pull_back_eV_per_Å", "moment_μB"], "rows": [[13.01, 0.58, 6.15, 0.54, 1.7, 0.0], [23.59, 1.03, 5.52, 0.78, 1.11, 0.0], [36.99, 1.56, 4.81, 1.89, 1.62, 0.0], [49.1, 2.0, 4.04, 2.78, 1.82, 0.0], [65.36, 2.54, 3.09, 3.6, 1.72, 0.0], [83.3, 3.05, 2.26, 4.15, 1.6, 0.0], [104.3, 3.54, 1.4, 4.78, 1.9, 0.0], [134.3, 4.03, 0.52, 5.74, 1.38, 0.0]], "hardest_pull_eV_per_Å": 2.06, "at_a_rise_of_Å": 0.5, "as_Cu_comes_clear": {"angle_from_the_normal_deg": 39, "kinetic_energy_of_its_sideways_motion_eV": 0.22, "kinetic_energy_of_the_slab_eV": 0.45, "largest_move_of_an_atom_of_the_slab_Å": 0.85}}, "least_energy_of_a_particle_that_could_give_the_kick": {"about": "By the kinematics of one elastic head-on collision, from the r²SCAN threshold. They hold only for one direct hit from behind the atom, as by an electron that has crossed a thin foil, and aren't thresholds for a plasma's ions.", "an_ion_eV": {"He": 30.4, "Ne": 9.27, "Ar": 7.16, "Kr": 6.92, "Xe": 7.72}, "an_electron_keV": 169.0}, "tests_of_the_method": {"The frozen removal energy in r²SCAN on a shifted 4×4 mesh": {"eV": 5.16, "difference_eV": -0.03, "difference_%": -0.6}}, "structure": {"about": "In Å, with atoms counted from 0.", "cell": [[8.721, 0.0, 0.0], [-4.36, 7.553, 0.0], [0.0, 0.0, 23.3]], "symbols": ["Cu", "Cu", "Cu", "Cu", "Cu", "Cu", "Cu", "Cu", "Cu", "Cu", "Cu", "Cu", "Cu", "Cu", "Cu", "Cu", "Cu", "Cu", "Cu", "Cu", "Cu", "Cu", "Cu", "Cu", "Cu", "Cu", "Cu", "Cu", "Cu", "Cu", "Cu", "Cu", "Cu", "Cu", "Cu", "Cu", "Cu", "Cu", "Cu", "Cu", "Cu", "Cu", "Cu", "Cu", "Cu", "Cu", "Cu", "Cu", "Cu", "Cu", "Cu", "Cu", "Cu", "Cu", "Cu", "Cu", "Cu", "Cu", "Cu", "Cu", "O", "O", "O"], "positions": [[-1.454, 2.518, 2.0], [-1.454, 5.035, 2.0], [-3.634, 6.294, 2.0], [0.727, 1.259, 2.0], [0.727, 3.776, 2.0], [2.907, 0.0, 2.0], [2.907, 2.518, 2.0], [2.907, 5.035, 2.0], [0.727, 6.294, 2.0], [5.087, 1.259, 2.0], [5.087, 3.776, 2.0], [7.267, 0.0, 2.0], [-0.727, 1.259, 4.056], [-0.727, 3.776, 4.056], [-2.907, 5.035, 4.056], [1.454, 0.0, 4.056], [1.454, 2.518, 4.056], [-0.727, 6.294, 4.056], [3.634, 1.259, 4.056], [3.634, 3.776, 4.056], [1.454, 5.035, 4.056], [5.814, 0.0, 4.056], [5.814, 2.518, 4.056], [3.634, 6.294, 4.056], [0.003, 0.005, 6.115], [0.003, 2.51, 6.116], [-2.188, 3.775, 6.116], [-2.181, 6.293, 6.111], [2.172, 1.258, 6.116], [0.003, 5.04, 6.115], [4.364, -0.008, 6.116], [4.364, 2.523, 6.115], [2.18, 3.776, 6.111], [2.172, 6.293, 6.116], [6.54, 1.258, 6.111], [4.364, 5.027, 6.116], [-3.629, 6.288, 8.153], [0.723, 1.252, 8.247], [-1.459, 2.508, 8.154], [-1.461, 5.036, 8.153], [2.901, -0.01, 8.154], [0.732, 3.77, 8.153], [0.723, 6.287, 8.247], [5.092, 1.253, 8.153], [2.899, 2.519, 8.153], [2.901, 5.025, 8.154], [7.26, 0.001, 8.153], [5.083, 3.77, 8.247], [-2.943, 4.974, 10.293], [1.419, 0.031, 10.293], [-0.686, 1.245, 10.292], [-0.732, 3.768, 10.106], [-0.686, 6.28, 10.292], [1.418, 2.456, 10.293], [1.419, 5.066, 10.293], [5.778, -0.061, 10.293], [3.629, 1.251, 10.106], [3.675, 3.762, 10.292], [3.629, 6.286, 10.106], [5.779, 2.548, 10.293], [2.17, 3.762, 11.388], [2.17, -1.273, 11.389], [-2.19, 1.245, 11.388]], "held_atoms": [0, 1, 2, 3, 4, 5, 6, 7, 8, 9, 10, 11, 12, 13, 14, 15, 16, 17, 18, 19, 20, 21, 22, 23], "kicked_atoms": [48], "direction_of_the_kick": [0, 0, 1], "moves_of_over_0.2_Å_by_the_end_of_the_trial_at_6.947_eV": {"Cu 48": [0.18, 0.31, 4.4], "Cu 49": [0.01, -0.3, 0.35], "Cu 52": [-0.27, -0.14, 0.35], "O 61": [-0.37, -0.64, -0.42]}}, "run_times": ["r²SCAN relaxation in VASP (63 atoms): 1,334 s on 32 vCPUs (AMD EPYC).", "single point in VASP (r²SCAN), 7 runs (62 to 63 atoms): 336 to 1,410 s each on 32 vCPUs (AMD EPYC, Intel Xeon).", "single points of a free atom or molecule in VASP, in several spin states (r²SCAN) (1 atoms): 79 s on 16 vCPUs (AMD EPYC).", "a leg of a r²SCAN trajectory in VASP, 10 runs (63 atoms): 1,428 to 6,504 s each on 32 vCPUs (AMD EPYC, Intel Xeon).", "single points in VASP (r²SCAN, r²SCAN+rVV10, PBEsol, RPBE), 2 runs (62 to 63 atoms): 335 to 526 s each on 32 vCPUs (AMD EPYC).", "single points of a free atom or molecule in VASP, in several spin states (r²SCAN, r²SCAN+rVV10, PBEsol, RPBE) (1 atoms): 105 s on 16 vCPUs (AMD EPYC).", "r²SCAN single point in VASP, with Bader's charges by critic2 (63 atoms): 430 s on 32 vCPUs (AMD EPYC)."]}